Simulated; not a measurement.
{"formula": "Eu2Cu(SO4)2(TeO3)2", "space_group": "P-1", "property": "surface energy and work function", "of": {"face": "(0 0 1)", "termination": "Eu, with O at 0.55 Å beneath it as cut"}, "method": {"name": "r²SCAN on a slab", "program": "dft", "known_error": "In our r²SCAN tests on four faces of Fe and Ni, work functions were 0.25 to 1.0 eV too low, and Fe's mean surface energy matched measurement; other magnets' are untested."}, "notes": ["The slab was started in the crystal's magnetic order, and no other was tried at the face.", "Its f electrons can settle in other orbitals than the crystal's, which isn't checked directly. In our tests that moved a metal's surface energy by about 0.1 J/m², and made an oxide's far too high.", "The surface stress is rough: in our test on one face of a metal, it went from 0.8 to 1.9 N/m with the mesh and the thickness.", "The moments are sizes, for each element's outermost atoms, however deep those lie. Each is within a sphere whose radius is about 0.4 of its atom's shortest bond, so a change in that bond at the face changes the value by that alone.", "The cut breaks 19.5 Eu–O (2.39 to 2.57 Å) bonds per nm², for the two new faces together.", "The slab is bare and stoichiometric. A learned potential (PET-OMat) chose its cut and starting positions, from which r²SCAN relaxed it. A reconstruction may have been missed, and no other thickness was tried.", "The values leave out spin–orbit coupling.", "The remaining notes are on the crystal's structure and ground state.", "r²SCAN can make the volume of a compound of divalent Eu 5% too small. It also binds trivalent Eu too weakly, by about 0.6 eV for each Eu atom beyond its usual error, in our test against measurement.", "r²SCAN can give a metal moments that are too large, or that the real one lacks, and can choose the wrong order."], "caution": "Some of these results are doubtful; see the notes after them.", "values": {"surface_energy_J_per_m2": 0.67, "work_function_eV": 6.93, "tensile_surface_stress_averaged_over_directions_N_per_m": 0.5, "outer_atoms_move_out_from_slab_middle_A": {"Eu": -0.54}, "moment_within_spheres_of_topmost_atoms_μB": {"Eu": 6.06, "Cu": 0.56}, "their_moment_within_spheres_in_the_crystal_μB": {"Eu": 6.09, "Cu": 0.5}}, "structure": {"cell": {"a": 5.169, "b": 7.976, "c": 8.287, "alpha": 61.48, "beta": 74.55, "gamma": 85.27}, "sites": [["Eu", "2i", 0.0646, 0.2506, 0.5178], ["Cu", "1a", 0, 0, 0], ["Te", "2i", 0.4932, 0.729, 0.1482], ["S", "2i", 0.2609, 0.7443, 0.7556], ["O", "2i", 0.1567, 0.5835, 0.7435], ["O", "2i", 0.1367, 0.7421, 0.937], ["O", "2i", 0.1888, 0.9191, 0.5957], ["O", "2i", 0.2538, 0.9288, 0.1486], ["O", "2i", 0.2677, 0.5627, 0.3858], ["O", "2i", 0.2635, 0.1796, 0.7714], ["O", "2i", 0.4454, 0.2642, 0.2726]], "relaxed_in": "r²SCAN", "starting_structure": "a measured one from the Crystallography Open Database", "slab": {"atoms": 42, "thickness_A": 14.1, "surface_cell": {"a": 5.17, "b": 7.98, "gamma": 85.3}}}, "ground_state": {"method": "r²SCAN", "program": "dft", "energy_above_hull_meV_per_atom": 0, "magnetic_order": "ferromagnetic", "kind_of_order_is_decided_in_this_method": false}, "notes_on_the_results": {"notes": ["Relaxing moves O atoms by up to 1.9 Å, so the values are of a face that has rearranged, and may no longer end as it was cut.", "The slab has a gap of 0.16 eV, at whose middle the Fermi level is taken.", "Another cut of this face gives 0.58 J/m².", "The remaining notes are on the crystal's structure and ground state.", "Its Eu has a moment of about 6 μB, which marks it as trivalent, or nearly so. The real trivalent ion has no moment in its ground state, since its orbital moment, which is left out here, cancels its spin. r²SCAN also puts its one empty majority-spin 4f level at or just above the Fermi level, which closes any real gap or makes it far too narrow.", "The magnetic order is undecided, since the lowest states are too close to rank with confidence.", "The ground state's Fermi level lies about 0.2 eV below a gap of about 1.0 eV, with 2 holes between them for every 21 atoms. r²SCAN puts europium's filled 4f states too high, which often closes a gap, and then makes its magnetic order unreliable. In that functional the crystal's electrons nearly fill whole bands, so the real one may well be a semiconductor."]}, "run_times": {"this_property": ["The learned potential PET-OMat, first guess at the structure, which DFT may not use (21 atoms): 14 s on 4 vCPUs (AMD EPYC).", "The learned potential PET-OMat, screening and relaxations of candidate slabs, 3 runs (at most 96 atoms): from 2.6 min (1 face) to 7.7 min (14 faces) on 16 vCPUs, summing to 14 min.", "r²SCAN relaxation in a fixed cell, 4 runs (spin-polarised, cell with vacuum): from 2.5 min (42 atoms, 35 k-points, 8 steps) to 8.3 min (84 atoms, 20 k-points, 8 steps) on 16 vCPUs (AMD EPYC), summing to 18 min.", "r²SCAN single point, 8 runs (spin-polarised): from 2.5 min (42 atoms, 77 k-points, cell with vacuum) to 7.7 min (84 atoms, 42 k-points, cell with vacuum) on 16 vCPUs, summing to 34 min.", "r²SCAN single point with band energies (42 atoms, 77 k-points, bands at 29 k-points, spin-polarised, cell with vacuum): 4.0 min on 16 vCPUs (AMD EPYC).", "Together these used 19 vCPU-hours.", "These runs were for 4 cuts of its faces together."]}}